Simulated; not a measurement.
{"material": "amorphous As₁₅Ge₇Se₇₈", "nominal_atomic_percent": {"As": 15.0, "Ge": 7.0, "Se": 78.0}, "how_its_cells_were_made": "A learned potential (a NEP) cooled 6 melts of about 100 atoms (starting temperature 1200 K) at 0.7 K/ps, under 0.3 GPa, and another, PET-MAD, annealed them. VASP, in r²SCAN+rVV10 without spin, then relaxed each glass's atoms and volume at 0 K. The melts were cooled under a load, which was chosen to bring six trial glasses near their measured densities. So fast a quench leaves more disorder than a real glass has, and the composition may really crystallise or unmix.", "cell": "Number 3 of 6. One cell's values scatter about the glass's.", "atoms_in_the_cell": {"As": 14, "Ge": 7, "Se": 76}, "structure": {"method": "A learned potential's quench, last relaxed in r²SCAN+rVV10 by our DFT code.", "cubic_cell_side_angstrom": 14.345, "positions_angstrom": {"As": [[5.94, 4.31, 6.58], [2.69, 10.71, 3.02], [1.99, 7.71, 4.95], [2.31, 9.47, 7.89], [7.5, 2.68, 1.58], [10.3, 11.21, 0.83], [0.01, 7.94, 0.44], [13.67, 2.26, 8.69], [8.35, 8.8, 4.5], [7.1, 9.65, 0.04], [11.93, 14.1, 0.95], [1.31, 4.58, 10.71], [4.79, 1.63, 8.94], [1.78, 5.28, 2.4]], "Ge": [[9.11, 12.99, 6.05], [4.02, 11.66, 14.13], [11.34, 8.12, 9.64], [7.02, 6.11, 3.52], [7.8, 12.04, 9.16], [10.14, 8.24, 12.91], [2.26, 13.04, 9.5]], "Se": [[5.58, 5.43, 1.76], [3.32, 4.43, 13.56], [13.82, 0.72, 14.14], [7.04, 12.24, 6.91], [10.12, 6.79, 6.59], [4.08, 9.79, 9.5], [2.34, 2.88, 12.11], [8.75, 0.6, 1.87], [6.48, 13.1, 10.84], [1.19, 1.99, 3.82], [2.56, 12.06, 5.0], [1.02, 5.53, 4.69], [5.89, 6.88, 8.85], [14.27, 9.11, 5.25], [11.03, 0.72, 4.32], [2.06, 7.56, 1.7], [10.43, 2.43, 8.81], [0.62, 12.43, 7.88], [12.19, 12.1, 13.98], [10.89, 12.36, 7.5], [7.68, 4.25, 4.89], [14.3, 2.65, 0.99], [6.03, 1.9, 6.84], [8.09, 4.05, 12.88], [12.04, 3.93, 8.02], [12.12, 6.12, 5.47], [6.74, 1.01, 10.33], [11.0, 8.91, 0.66], [8.5, 11.47, 13.58], [2.75, 11.15, 10.88], [9.94, 0.54, 14.19], [0.39, 8.67, 11.1], [10.82, 2.74, 11.12], [9.94, 6.27, 10.2], [7.8, 7.83, 12.94], [4.57, 1.65, 1.8], [13.91, 2.57, 5.39], [4.31, 13.83, 13.15], [6.7, 2.25, 13.69], [9.12, 1.01, 5.68], [7.76, 10.85, 3.36], [4.84, 5.25, 11.99], [8.91, 7.21, 2.7], [4.06, 13.83, 8.16], [13.59, 11.56, 9.58], [3.02, 0.72, 0.31], [2.58, 7.17, 7.23], [1.04, 11.93, 1.8], [9.17, 4.2, 0.64], [13.36, 4.31, 13.81], [9.86, 13.24, 9.41], [12.9, 6.0, 1.0], [13.18, 2.31, 11.12], [7.2, 4.94, 8.55], [4.72, 11.72, 2.03], [13.62, 7.42, 9.45], [6.92, 8.73, 7.83], [7.83, 9.76, 9.8], [1.7, 10.98, 14.1], [12.63, 7.94, 4.07], [3.82, 10.53, 6.26], [3.23, 6.1, 10.45], [5.29, 10.11, 12.85], [1.1, 14.19, 11.25], [6.08, 7.89, 4.76], [10.67, 8.89, 7.48], [12.8, 0.54, 5.86], [11.03, 9.79, 11.31], [1.42, 3.44, 8.59], [4.19, 0.26, 3.72], [10.95, 6.08, 12.33], [1.18, 7.25, 12.8], [13.2, 13.69, 10.57], [9.73, 11.96, 3.99], [3.17, 1.77, 5.16], [3.93, 5.09, 3.45]]}}, "density": {"method": "The volume that VASP's r²SCAN+rVV10 gave after the learned potential's quench.", "known_error": "It was about 4% under the measured density in 32 chalcogenide glasses and films.", "g_per_cm3": 4.25}, "thermal_conductivity": {"method": "Calculated by the harmonic theory of Allen and Feldman, in r²SCAN+rVV10 without spin, by our plane-wave PAW DFT code. That relaxed the cell's atoms again at its volume, to 0.003 eV/Å, and found its force constants by perturbation theory, at 300 eV and Γ. They were interpolated to 4×4×4 wavevectors, with the long-ranged forces of the Born charges. A mode's diffusivity sums its couplings to the others by the heat flux, and we gave that sum's delta function a Gaussian's standard deviation of 0.38 meV, which is four spacings of the lower half of the modes. The modes have Bose–Einstein statistics, and the structure is frozen at every temperature. Anharmonicity, the long free paths of sound waves, any electrons' heat and a film's interfaces are left out.", "known_error": "It usually reads low, and it failed its check on changes. For about 35 chalcogenide glasses and films at room temperature, it gave a median of about 0.75 of the measured value, and 0.6 to 1.15 for eight in ten. Most bulk selenides read about 0.7, as did Ge₂Sb₂Te₅, the best-measured film, while one laboratory's films and two Te-rich glasses mostly read high. It followed the changes among bulk Ge–Ga–Se glasses, but among like tellurides it did worse than assuming none. Other temperatures are unchecked, and many such glasses soften or crystallise below 600 K.", "cautions": ["Some of these results are doubtful; see the notes after them."], "at_300_k_w_per_m_k": 0.135, "along_x_y_and_z_at_300_k_w_per_m_k": [0.136, 0.139, 0.128], "by_temperature_w_per_m_k": {"100 K": 0.124, "150 K": 0.13, "200 K": 0.133, "250 K": 0.134, "300 K": 0.135, "400 K": 0.135, "500 K": 0.136, "600 K": 0.136}, "notes_on_the_results": {"cautions": ["In this cell, some interpolated modes away from Γ are imaginary, and are left out."]}}, "dielectric_response": {"method": "Perturbation theory in r²SCAN+rVV10 by our DFT code, on one shifted k-point, with the ions' part from the harmonic modes at Γ. One soft mode can dominate that part in a cell.", "known_error": "These weren't checked against measurements, and defect levels in a quenched cell's gap can inflate them. In 99 chalcogenide cells the electronic constant was a median 6% above that of a method in VASP, and the static one 9%.", "electronic_dielectric_constant": 7.12, "static_dielectric_constant": 9.05, "mean_born_charges_e": {"As": 1.63, "Ge": 2.42, "Se": -0.52}}, "run_times": ["r²SCAN+rVV10 relaxation, perturbation theory with a field and Allen–Feldman sums in our DFT code (97 atoms): 1,006 s on 16 vCPUs (AMD EPYC)."]}